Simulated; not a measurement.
{"formula": "La4InGe2", "space_group": "I-42d", "property": "electric field gradients and quadrupole couplings", "method": {"name": "r²SCAN", "program": "dft", "known_error": "In our tests on 74 crystals, 83 quadrupole couplings of various elements lay typically 10% from the measured ones, and within 25% four times in five, though small ones can be far off."}, "notes": ["The gradients are for atoms at rest. Vzz is the tensor's principal value of largest size. A coupling is the size of eQVzz/h, for the isotope's tabulated quadrupole moment Q (Stone, IAEA, INDC(NDS)-0833, 2021).", "Spin–orbit coupling is left out, which can move the gradients at and beside In. In our tests it moved some heavy elements' by next to nothing, and Bi's in Bi₂Se₃ by over half."], "caution": "Some of these results are doubtful; see the notes after them.", "structure": {"cell": {"a": 9.505, "c": 9.551}, "sites": [["La", "16e", 0.0713, 0.1747, 0.314], ["In", "4a", 0, 0, 0], ["Ge", "8d", 0.3724, 0.25, 0.125]], "relaxed_in": "r²SCAN", "starting_structure": "a calculated one from the Alexandria database"}, "values": {"sites": {"La": {"Vzz_1e21_V_per_m2": -9.35, "asymmetry": 0.42, "isotope": "139La", "quadrupole_coupling_size_MHz": 46.6, "highest_NQR_line_MHz": 9.8}, "In": {"Vzz_1e21_V_per_m2": -2.9, "asymmetry": 0.0, "Vzz_axis": "along c", "isotope": "115In", "quadrupole_coupling_size_MHz": 54.1, "highest_NQR_line_MHz": 9.02}, "Ge": {"Vzz_1e21_V_per_m2": -3.51, "asymmetry": 0.57, "isotope": "73Ge", "quadrupole_coupling_size_MHz": 16.7, "highest_NQR_line_MHz": 2.7}}}, "ground_state": {"method": "r²SCAN", "program": "dft", "energy_above_hull_meV_per_atom": 72, "magnetic_order": "none"}, "notes_on_the_results": {"notes": ["By Löwdin's projections, In's p orbital along the axis of Vzz holds 0.86 electrons, and the two across it 0.79 each on average. These counts move charge from anions to cations, so they compare only between sites with like neighbours, and to about 0.03 electron. In our tests an imbalance of under 0.2 electron followed the gradient poorly.", "At La and Ge, a coarser mesh of k-points may change the gradient by up to a quarter, or by 0.04 × 10²¹ V/m² where it is small."]}, "run_times": {"this_property": ["r²SCAN single point with electric field gradients (14 atoms, 8×8×8 k-mesh): 36 s on 16 vCPUs (Intel Xeon).", "r²SCAN single point with electric field gradients (14 atoms, 6×6×6 k-mesh): 50 s on 4 vCPUs (Intel Xeon).", "r²SCAN single point (14 atoms, 6×6×6 k-mesh): 2.2 min on 4 vCPUs (Intel Xeon).", "Together these used 22 vCPU-minutes."]}}